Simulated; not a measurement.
{"formula": "C10H11BrClNO3", "space_group": "P2_1", "property": "Bader charges", "method": {"name": "r²SCAN+rVV10, with Bader's analysis of the density", "program": "our DFT code", "known_error": "In our tests on over 100 crystals, our DFT code's and VASP's mean charges of an element differed by 0.01 e in the median, and by about 0.3 e at most, in perchlorates, where our DFT code's match a calculation with all the electrons."}, "notes": ["Sites are numbered by element in the order of the structure's list, and are given only where an element's atoms differ by 0.05 e or more.", "A Bader charge is not an oxidation state: in a salt it's usually smaller, and in an alloy it also counts how the atoms share the space.", "Our own script averages the atoms' charges, and gives any maximum of the density on a bond between two like atoms of a non-metal or metalloid to those atoms.", "The remaining notes are on the crystal's structure and ground state.", "In a crystal of molecules, the gap in r²SCAN+rVV10 was typically 35 to 45% narrower than by G₀W₀ in our tests."], "values": {"mean_charges_e": {"C": 0.33, "H": 0.16, "O": -1.17, "N": -1.31, "Br": -0.06, "Cl": -0.23}, "charges_of_unlike_sites_e": {"C1": 0.49, "C2": 0.51, "C3": 0.52, "C4": 0.5, "C5": -0.01, "C6": 0.03, "C7": -0.01, "C8": 0.04, "C9": 0.7, "C10": 0.56, "H1": 0.64, "H2": 0.03, "H3": 0.04, "H4": 0.64, "H5": 0.06, "H6": 0.11, "H7": 0.04, "H8": 0.02, "H9": 0.05, "H10": 0.09, "H11": 0.05, "O1": -1.1, "O2": -1.2, "O3": -1.21}, "mean_basin_volumes_Å3": {"C": 8.2, "H": 5.4, "O": 15.3, "N": 15.8, "Br": 33.0, "Cl": 28.7}}, "structure": {"cell": {"a": 8.63, "b": 6.892, "c": 9.043, "beta": 92.43}, "sites": [["C", "2a", 0.0455, 0, 0.2428], ["C", "2a", 0.1087, 0.2062, 0.2436], ["C", "2a", 0.1457, 0.8576, 0.3346], ["C", "2a", 0.1615, 0.7797, 0.0816], ["C", "2a", 0.2356, 0.9829, 0.8617], ["C", "2a", 0.2462, 0.8107, 0.942], ["C", "2a", 0.2637, 0.7966, 0.2236], ["C", "2a", 0.3222, 0.0097, 0.7376], ["C", "2a", 0.3437, 0.6697, 0.8857], ["C", "2a", 0.4192, 0.8593, 0.6992], ["H", "2a", 0.0053, 0.7223, 0.4653], ["H", "2a", 0.0742, 0.5014, 0.7207], ["H", "2a", 0.0597, 0.2832, 0.1467], ["H", "2a", 0.0806, 0.4406, 0.3672], ["H", "2a", 0.1051, 0.6371, 0.0761], ["H", "2a", 0.1591, 0.0969, 0.8973], ["H", "2a", 0.1989, 0.9263, 0.4335], ["H", "2a", 0.2355, 0.2039, 0.2359], ["H", "2a", 0.3211, 0.6613, 0.2551], ["H", "2a", 0.3158, 0.1428, 0.6743], ["H", "2a", 0.3516, 0.9091, 0.2131], ["O", "2a", 0.0444, 0.9259, 0.0943], ["O", "2a", 0.0581, 0.6913, 0.3737], ["O", "2a", 0.067, 0.2996, 0.3761], ["N", "2a", 0.4294, 0.6918, 0.7694], ["Br", "2a", 0.449, 0.3942, 0.4621], ["Cl", "2a", 0.3596, 0.4449, 0.9729]], "relaxed_in": "r²SCAN+rVV10", "starting_structure": "a measured one from the Crystallography Open Database"}, "ground_state": {"method": "r²SCAN+rVV10", "program": "our DFT code", "energy_above_hull_meV_per_atom": 297, "magnetic_order": "none"}, "notes_on_the_results": {"notes": ["The remaining notes are on the crystal's structure and ground state.", "Its volume ends 6% smaller than in the measured structure from which it began. The calculation leaves out thermal and zero-point expansion."]}, "run_times": {"this_property": ["Our DFT code, r²SCAN+rVV10 single point with Bader charges (54 atoms, 72 k-points): 38 s on 16 vCPUs (Intel Xeon)."]}}